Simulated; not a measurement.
{"formula": "Pd2GeSi", "space_group": "Pmc2_1", "property": "optical response and colour of a metal", "method": {"name": "r²SCAN", "program": "dft", "known_error": "In our tests on 21 metals, its reflectance near 633 nm missed the measured one by 4 percentage points in the median, but by 19 to 28 in copper, TiN and AuAl₂, and in an earlier test by 38 in VN."}, "notes": ["The spectrum is that of independent particles, without local fields or spin–orbit coupling. The free electrons' damping isn't calculated, but taken as 0.1 eV. The transitions between bands are smeared by 0.1 eV, and their lifetimes, which would smooth peaks and dips, are left out.", "A reflectance is a flat surface's at normal incidence, and the colour is that of its mirror reflection in daylight. They and ε are means over polarisations. The film is free-standing and has that mean ε, and the sunlight is AM1.5G. The sphere is far smaller than the wavelength, and a value for a range is a mean over photon energy. The dip is the lowest clear local minimum from 390 to 750 nm, and its place is only rough.", "The lowest plasmon is taken as the first energy at which ε₁ rises through zero with an ε₂ under 2, or under 5 if that zero is sharp. The strongest peak of energy loss can lie far higher. Over 8 eV ε₁ often grazes zero, so the plasmon can be many eV wide, and another zero could have counted. Its energy hasn't been tested against measurement."], "caution": "The crystal's structure or ground state is in some doubt; see the notes after the results.", "values": {"unscreened_plasma_energy_of_free_electrons_eV": 5.22, "least_unscreened_plasma_energy_over_polarisations_eV": 4.73, "polarisation_of_plasmon_and_onset": "along c", "lowest_plasmon_eV": 18.4, "interband_onset_eV": null, "reflectance_percent": {"450 nm": 54, "550 nm": 52, "633 nm": 51, "650 nm": 51}, "permittivity_at_633_nm": {"ε1": 3.8, "ε2": 20}, "dip_in_reflectance": {"wavelength_nm": 750, "reflectance_percent": 50}, "interband_ε2": {"0.5 eV": 49, "0.75 eV": 29, "1 eV": 22, "1.25 eV": 17, "1.5 eV": 18, "2 eV": 20, "3 eV": 14, "5 eV": 9.3}, "colour_CIELAB": {"L*": 77, "a*": 0, "b*": -2, "C*": 2}, "sunlight_absorbed_by_an_opaque_piece_percent": 43, "daylight_through_a_10_nm_film_percent": 22, "width_of_hyperbolic_range_eV": 0.0, "absorption_of_a_small_sphere_in_water_um2_per_um3": {"400 to 700 nm": 14, "700 to 1350 nm": 6.8}, "mean_interband_ε2_from_800_to_2500_nm": 25}, "structure": {"cell": {"a": 3.514, "b": 6.213, "c": 5.664}, "sites": [["Pd", "2a", 0, 0.0554, 0], ["Pd", "2b", 0.5, 0.4363, 0.004], ["Ge", "2a", 0, 0.3259, 0.3254], ["Si", "2b", 0.5, 0.1734, 0.6878]], "relaxed_in": "r²SCAN", "starting_structure": "a calculated one from the Open Quantum Materials Database"}, "ground_state": {"method": "r²SCAN", "program": "dft", "energy_above_hull_meV_per_atom": 62, "magnetic_order": "none"}, "notes_on_the_results": {"notes": ["The free electrons' plasma energy is 5.22 eV (5.2 along a, 4.7 along b and 5.7 along c). The plasmon is given for light polarised along c, where the crystal conducts best. That polarisation's ε₁ first rises through zero at 1.45 eV, but with an ε₂ of 16 that is too damped to count as a plasmon. The lowest zero that is sharp, or has little loss, is the plasmon at 18.40 eV.", "For light polarised along c, the ε₂ of the transitions between bands is already over 1 at 0.3 eV, the lowest energy that is looked at, so no onset is given. A clear window, in which it stays under 1 just above the plasmon, is looked for only where the plasmon lies under 5 eV.", "At 633 nm, depending on the polarisation, it reflects 56% along a, 50% along b and 47% along c, a contrast of 9 points.", "The absorption of a small sphere of it in water has no strong, clear peak between 0.5 and 5 eV, but rises to 55 μm² per μm³ by 5 eV. The sphere's plasmon needs ε₁ near −3.5 and a small ε₂.", "From 3.28 eV to 4.66 eV, ε₁ is negative for one polarisation and positive for another, and that is the widest of several such stretches. But to count as hyperbolic it has to be larger in size than ε₂ in both, and no such range is 0.05 eV wide. Within that stretch it comes nearest at 3.92 eV, where ε is −2.4 + 8.8i along a, 2.7 + 11i along b and −0.46 + 10i along c.", "The remaining notes are on the crystal's structure and ground state.", "Another structure of this formula, one from OQMD in space group P2_1/m, lies 13 meV per atom below the crystal."]}, "run_times": {"this_property": ["r²SCAN single point with independent-particle optics (8 atoms, 450 k-points, 225-point k-mesh for the optics, 114 bands, k·p interpolation between the k-points): 2.7 min on 4 vCPUs (Intel Xeon)."]}}